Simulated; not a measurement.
{"formula": "Ti5CuZn2", "space_group": "I4/mmm", "property": "orbital make-up of the electronic states", "method": {"name": "r²SCAN, with Löwdin's projections of the states", "program": "our DFT code", "known_error": "In our tests on 61 crystals, our DFT code and VASP agreed within 0.05 eV on a centre and 1 point on a share nine times in ten, but another choice of orbitals often changes a share by 10 to 60% of itself, and typically moves a centre by 0.1 eV, or by 0.3 for an early metal's d and 0.7 for a metal's p."}, "notes": ["Our DFT code projects the states on free atoms' orbitals, made orthogonal by Löwdin's method, and our own script averages over energy, so counts and shares are approximate.", "A shell's centre is the mean energy of the middle 80% of its filled states, over all its element's atoms, and its marks are the means around their 10% and 90% points. Its count includes its share of the bonds, so a formally empty shell has one too.", "In our tests against measurement (in arXiv:1505.05245 and arXiv:2007.11150), r²SCAN put the d states of Zn and Cd 1.6 to 3.2 eV too high.", "Energies are from the Fermi level, and states are counted down to −12 eV, or −17 for Ti 3d and Zn 3d. A shell may have gaps between its marks, so its centre is a mean and needn't be a level. Weight in a distant band can pull a mark far out, and the centre too.", "Densities of states are of both spins, and are converged to about 5%, except beside narrow peaks and in dips. Those at the Fermi level are averaged over about 0.1 eV, so beside a steep edge they take in its tail.", "The rest of the states lies in shells that aren't named, such as most elements' outer s, or in no orbital, as between the atoms. Most metals' empty p shells aren't projected on, so their neighbours' counts and shares take in part of that weight.", "The remaining notes are on the crystal's structure and ground state.", "r²SCAN can give a metal moments that are too large, or that the real one lacks, and can choose the wrong order."], "structure": {"cell": {"a": 3.928, "c": 16.167}, "sites": [["Ti", "2a", 0, 0, 0], ["Ti", "8g", 0, 0.5, 0.1275], ["Cu", "2b", 0, 0, 0.5], ["Zn", "4e", 0, 0, 0.2512]], "relaxed_in": "r²SCAN", "starting_structure": "a calculated one from the Alexandria database"}, "values": {"filled_shells": {"Ti 3d": {"electrons_per_atom": 3.1, "centre_eV": -1.37, "lower_mark_eV": -3.6, "upper_mark_eV": -0.3}, "Cu 3d": {"electrons_per_atom": 9.6, "centre_eV": -3.2, "lower_mark_eV": -3.6, "upper_mark_eV": -2.3}, "Zn 3d": {"electrons_per_atom": 9.9, "centre_eV": -7.26, "lower_mark_eV": -7.6, "upper_mark_eV": -6.9}}, "states_at_the_fermi_level_per_eV_per_atom": 0.62, "mean_states_per_eV_per_atom_in_ranges_from_the_fermi_level": {"−1.5 to 0 eV": 1.04, "−0.3 to 0 eV": 0.7, "0 to 0.3 eV": 0.74, "0 to 1.5 eV": 0.89}, "shares_at_the_fermi_level_percent": {"Ti 3d": 82, "Cu 3d": 3, "Zn 3d": 1, "the rest": 15}, "states_at_the_fermi_level_per_eV_per_atom_of_its_element": {"Ti 3d": 0.82, "Cu 3d": 0.13, "Zn 3d": 0.014}}, "ground_state": {"method": "r²SCAN", "program": "our DFT code", "energy_above_hull_meV_per_atom": 72, "magnetic_order": "antiferromagnetic"}, "notes_on_the_results": {"notes": ["Within 1.5 eV of the Fermi level the density of states, per eV and atom and averaged over about 0.1 eV, is highest (1.35) at −0.60 eV. It stays above half of that from −1.73 to −0.12 eV, which reaches beyond those 1.5 eV. Within 1.5 eV of the Fermi level it is lowest (0.61) at +0.10 eV."]}, "run_times": {"this_property": ["Our DFT code, r²SCAN single point with density of states (16 atoms, 243 k-points, 1,156-point k-mesh for the density of states, spin-polarised): 41 s on 16 vCPUs (Intel Xeon)."]}}